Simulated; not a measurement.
{"formula": "Sc4AgAl3", "space_group": "Pmmm", "property": "surface energy and work function", "of": {"face": "(0 1 1)", "terminations": ["Ag (out of ScAg), with ScAl at 1.07 Å beneath it as cut", "Sc (out of ScAg), with ScAl at 1.07 Å beneath it as cut"]}, "method": {"name": "r²SCAN on a slab", "program": "dft", "known_error": "In our r²SCAN tests, work functions were 0.2 eV too low on average and up to 0.7 (37 faces of 16 crystals), and five elements' mean surface energies within 21% of measurement; compounds' are untested."}, "notes": ["The surface stress is rough: in our test on one face of a metal, it went from 0.8 to 1.9 N/m with the mesh and the thickness.", "The cut shares one plane's atoms unevenly between the two sides, and a face that ends in a whole plane can have very different values.", "The cut breaks 21.9 Sc–Al (2.93 to 2.94 Å), 11.0 Sc–Ag (2.94 to 2.95 Å), 11.0 Sc–Sc (3.38 to 3.39 Å) and 5.5 Ag–Al (3.39 Å) bonds per nm², for the two new faces together.", "The slab's two sides differ, so its energy and stress are their means, and any pair of numbers is in the order of the terminations.", "The slab is bare and stoichiometric. A learned potential (PET-OMat) chose its cut and starting positions, from which r²SCAN relaxed it, with its middle held. A reconstruction may have been missed, and no other thickness was tried."], "structure": {"cell": {"a": 3.405, "b": 4.783, "c": 9.588}, "sites": [["Sc", "1a", 0, 0, 0], ["Sc", "1c", 0, 0, 0.5], ["Sc", "2r", 0, 0.5, 0.2508], ["Ag", "1f", 0.5, 0.5, 0], ["Al", "1h", 0.5, 0.5, 0.5], ["Al", "2s", 0.5, 0, 0.2508]], "relaxed_in": "r²SCAN", "starting_structure": "a calculated one from the Alexandria database", "slab": {"atoms": 24, "thickness_A": 12.8, "surface_cell": {"a": 3.41, "b": 10.71, "gamma": 90.0}}}, "values": {"mean_surface_energy_J_per_m2": 1.57, "work_function_eV": [4.01, 3.31], "mean_tensile_surface_stress_averaged_over_directions_N_per_m": 1.6, "outer_atoms_move_out_from_slab_middle_A": [{"Ag": -0.07}, {"Sc": -0.07}]}, "ground_state": {"method": "r²SCAN", "program": "dft", "energy_above_hull_meV_per_atom": 10, "magnetic_order": "none"}, "notes_on_the_results": {"notes": ["Another cut of this face gives 1.55 J/m², as the mean of its two sides."]}, "run_times": {"this_property": ["The learned potential PET-OMat, first guess at the structure, which DFT may not use (8 atoms): 11 s on 4 vCPUs (Intel Xeon).", "The learned potential PET-OMat, screening and relaxations of candidate slabs, 3 runs (at most 112 atoms): from 19 s (1 face) to 3.1 min (12 faces) on 16 vCPUs (AMD EPYC), summing to 4.2 min.", "r²SCAN relaxation in a fixed cell, 4 runs (cell with vacuum): from 24 s to 80 s (both of those: 24 atoms, 44 k-points, 5 steps) on 16 vCPUs, summing to 3.6 min.", "r²SCAN single point, 7 runs: from 14 s (8 atoms, 1,536 k-points) to 77 s (32 atoms, 100 k-points, cell with vacuum) on 16 vCPUs, summing to 4.0 min.", "Together these used 3.2 vCPU-hours.", "These runs were for 4 cuts of its faces together."]}}